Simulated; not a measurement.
{"formula": "ScInCrCl6", "space_group": "C2", "property": "effective masses", "method": {"name": "r²SCAN+U+rVV10 without spin–orbit coupling or phonons, as the bare bands' conductivity masses, averaged over each edge's carriers at 300 K", "program": "The DFT code and BoltzTraP2 26.3.1"}, "notes": ["A carrier's mass is the harmonic mean over directions.", "The distance to the next band is the least at one k-point, among the states within 0.1 eV of the edge.", "A density-of-states mass is that of one band with both spins which would hold as many carriers.", "Spin–orbit coupling on its heavy atoms can change the masses markedly.", "The moments are held in their order, which a real crystal may have lost at 300 K. Another order, even of nearly the same energy, can halve or double a heavy mass.", "These masses can depend strongly on the U, and with the same U two codes differed by a quarter in one of our tests. Real carriers in such a crystal may hop as small polarons, which are left out.", "Coordinates of k are in the reciprocal axes of the conventional cell.", "The remaining notes are on the crystal's structure and ground state.", "In our tests on five chlorides and bromides, the gap in r²SCAN with a U was up to 1.5 eV too narrow.", "r²SCAN+U+rVV10 can choose the wrong magnetic order, or give one to a crystal that really has none."], "caution": "Some of these results are doubtful; see the notes after them.", "values": {"electron_mass_mₑ": 6.4, "electron_masses_by_direction_mₑ": {"at 5° from [101]": 3.2, "at 6° from [10−1]": 13, "along b": 14}, "electron_density_of_states_mass_mₑ": 5.6, "effective_density_of_conduction_states_at_300_K_per_cm3": 3.3e+20, "conduction_bottom_at": "near k = (0.26, 0.95, −0.41)", "distance_to_the_next_conduction_band_of_its_spin_eV": 0.44, "distance_to_the_conduction_bottom_of_the_other_spin_eV": 0.44, "hole_mass_mₑ": 9.3, "hole_masses_by_direction_mₑ": {"at 9° from [10−1]": 4.8, "along b": 12, "at 10° from [101]": 29}, "hole_density_of_states_mass_mₑ": 6.3, "effective_density_of_valence_states_at_300_K_per_cm3": 3.9e+20, "valence_top_at": "near k = (0.28, 0, −0.39)", "distance_to_the_next_valence_band_of_its_spin_eV": 0.61, "distance_to_the_valence_top_of_the_other_spin_eV": 0.73}, "structure": {"cell": {"a": 6.696, "b": 10.919, "c": 6.802, "beta": 92.97}, "sites": [["Sc", "2a", 0, 0, 0], ["In", "2b", 0, 0.6694, 0.5], ["Cr", "2a", 0, 0.3389, 0], ["Cl", "4c", 0.1231, 0.1777, 0.2126], ["Cl", "4c", 0.1728, 0.8606, 0.2315], ["Cl", "4c", 0.1877, 0.491, 0.1906]], "relaxed_in": "r²SCAN+U+rVV10 (U = 1 eV on Cr)", "starting_structure": "a calculated one from the Alexandria database"}, "ground_state": {"method": "r²SCAN+U+rVV10", "program": "dft", "energy_above_hull_meV_per_atom": 24, "magnetic_order": "ferromagnetic", "kind_of_order_is_decided_in_this_method": false}, "notes_on_the_results": {"notes": ["The gap of these bands, 1.51 eV, is well under HSE06's, 3.03, but HSE06 can overstate the gaps of such compounds, so either may be the nearer.", "The remaining notes are on the crystal's structure and ground state.", "The magnetic order is undecided, since the lowest states are too close to rank with confidence.", "The gap depends on the order: in r²SCAN+U+rVV10 and on the same k-points, another state, with opposed spins and no net moment, has a gap that is 0.10 eV wider."], "on_the_method": {"known_error": "We have no test on magnets or on bands as narrow as its electrons' and holes', whose masses depend strongly on the functional and the U, and whose real carriers often hop as small polarons."}}, "run_times": {"this_property": ["r²SCAN+U+rVV10 single point with band energies, 6 runs (9 atoms, 192 k-points, spin-polarised): from 19 s (bands at 2 k-points) to 70 s (bands at 320 k-points) on 16 vCPUs (Intel Xeon), summing to 4.4 min.", "BoltzTraP2, band interpolation and Boltzmann transport (9 atoms, 3 bands, 376 irreducible k-points): 4 s on 4 vCPUs (Intel Xeon).", "Together these used 70 vCPU-minutes."]}}